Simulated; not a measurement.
{"film": "amorphous Ga–Zn oxide (Ga:Zn = 5:1)", "defect": "one added H", "method": "Plane-wave PAW DFT in VASP 6.6.1, with the potentials In_d, Ga_d_GW, Zn, O and H, at 450 eV, in a periodic amorphous cell of about 72 metal atoms, made self-consistent at the one k-point (¼, ¼, ¼). Each run begins with a rough one in PBEsol, which in a charged cell gives a BRMIX warning, as it starts from neutral atoms. Every run is a single point at a structure that r²SCAN relaxed in our DFT code, in a cell that a learned potential had quenched. A defect's structure is a minimum from a search about one site. It needn't be the lowest there, nor its charge the stable one. The cell has one defect for about 100 O, and a uniform background cancels any charge. Its O are matched to the perfect film's by the least movement, which also names any vacant site, and a distance from the defect is from the nearest of that site and its H. r²SCAN and LAK are meta-GGAs, and HSE06 is a screened hybrid. A quadrupole coupling, as NMR sees it, is C_Q = eQV_zz/h, where V_zz is the largest principal value in size of the electric field gradient at the nucleus, with the atoms at rest and no spin. η is that tensor's asymmetry, from 0 to 1, and near 1 the sign of C_Q means little. Q is 2.85783 for ²H, −25.58 for ¹⁷O, 772 for ¹¹⁵In, 107 for ⁷¹Ga and 122 for ⁶⁷Zn, in mb (Pyykkö, Mol. Phys. 116, 1328, 2018), the last good to 8%. The cores are frozen, so their polarisation is left out. The atoms described are any H, any hydroxyl's O, the nearest metal to any H on metal and, where electrons are trapped, the nearby metal or pair of metals whose spheres gain most s electrons in r²SCAN. Beside an H, those must also match the metals that hold the electrons in our DFT code. If that leaves no O or no metal, the most changed one is added, which is that within 4 Å whose 1s level the defect moves most, up or down. In, Ga and Zn count as bonded to O within 2.65, 2.35 and 2.5 Å, and to H within 2.45, 2.2 and 2.25, and H to O within 1.3.", "film's_making": "The film is modelled by 8 cubic, periodic and stoichiometric cells of 174 atoms, with no surface and no hydrogen of their own. A learned potential cooled each from a melt, at 10 K/ps from 1,900 to 700 K, at no pressure. r²SCAN relaxed the cells to zero pressure, though a cube keeps a shear stress of about 1 GPa, and aged them: it put a vacancy (neutral, and +2) or a proton at each O, or a hydride beside each metal atom, relaxed, undid that and relaxed again, and kept any form that was over 0.04 eV lower with no O–O or metal–metal bond. A wider search can still find lower ones. A sputtered or ALD film isn't made so, and its structure may differ.", "known_errors": "Against PySCF's r²SCAN with all electrons in 11 small molecules, the gradients at In, Ga and Zn were on average 10 to 12% too small with the usual potentials, and 2 to 4% with semicore ones, which free the next s and p shells. With either they were about 4% too small at O, and 3% too large at H. In four cells of amorphous InGaZnO₄, semicore potentials raised In's by 10%, Ga's by 9% and Zn's by 4%. No value here is corrected for that. In five defects' cells with the usual potentials, a cutoff of 600 eV or four k-points moved an element's in r²SCAN by under 1% on average. No larger cell was tried, and no second code has repeated a film.", "lab_check": "Against seven measured couplings of Zn, Ga and O in crystalline oxides and hydroxides, r²SCAN's median miss was 20%, which misses our bar of 15%, LAK's 20% and HSE06's 18%. r²SCAN's were 20 to 26% too small at three Ga, 43% at the one Zn, and up to 17% too large at three O. With semicore potentials, which we tried afterwards, its median miss was 18%. We found none at In or H, or in a film.", "series": "Quadrupole couplings: added H atoms in amorphous Ga–Zn oxide (Ga:Zn = 5:1)", "cell": {"name": "cell 8, site 132", "atoms_with_no_defect": "Ga60 Zn12 O102", "side_Å": 12.8, "film's_density_g/cm³": 5.2}, "charge": "−1", "hydrogen_is": "H on metal", "atoms_within_4_Å_of_the_defect_or_described_below,_by_their_numbers_in_this_cell,_xyz_in_Å": "H 174: 0.00 0.00 0.00; Zn 70: 0.10 -0.37 1.64; Ga 50: -0.38 -1.45 -0.85; O 165: -0.76 -2.24 0.90; O 156: 0.14 2.53 0.15; O 167: 0.36 -0.54 -2.48; O 119: 2.60 0.41 -0.47; O 132: -2.32 -1.09 -0.78; O 131: 1.45 -2.15 -0.83; Zn 66: 1.55 2.05 -1.18; O 142: 1.47 0.92 2.25; O 87: -1.59 0.23 2.57; Ga 56: 2.34 -0.81 -1.83; Ga 11: -1.56 2.64 -0.58; Ga 6: 0.74 2.57 1.89; Ga 59: -2.67 -2.10 0.81; O 130: -2.57 1.75 -1.81; Ga 39: -3.29 0.09 -1.77; O 116: 0.26 -1.71 3.32; O 104: -0.81 -2.91 -2.23; Ga 21: -2.14 1.95 2.47; O 98: 0.54 2.56 -2.79; O 139: -2.64 2.73 0.92", "about_this_form": ["This form came from a search for H on metal, which usually isn't the lowest at this charge: in r²SCAN a hydroxyl beside a metal–metal bond is often lower."], "nuclei": [{"nucleus": "²H of atom 174", "is": "an H on metal", "neighbours_(and_how_many_O_each_metal_has)": "Zn at 1.68 Å (4 O), Ga at 1.73 Å (5 O); nearest O at 2.53 and 2.54 Å", "C_Q_MHz": {"r²SCAN": 0.046, "LAK": 0.047, "HSE06": 0.047}, "η": {"r²SCAN": 0.91, "LAK": 0.91, "HSE06": 0.91}}, {"nucleus": "¹⁷O of atom 165", "is": "the most changed O within 4 Å", "neighbours_(and_how_many_O_each_metal_has)": "Ga at 1.92 Å (5 O), Ga at 1.96 Å (5 O), Zn at 1.96 Å (4 O), Zn at 2.18 Å (4 O)", "from_the_defect_Å": 2.53, "in_the_perfect_film": "Ga at 1.90 Å (5 O), Zn at 1.96 Å (4 O), Ga at 2.01 Å (5 O), Zn at 2.10 Å (5 O)", "moved_from_there_Å": 0.37, "in_the_perfect_film_in_r²SCAN": {"C_Q_MHz": 2.17, "η": 0.53}, "C_Q_MHz": {"r²SCAN": 2.58, "LAK": 2.43, "HSE06": 2.73}, "η": {"r²SCAN": 0.34, "LAK": 0.33, "HSE06": 0.32}}, {"nucleus": "⁶⁷Zn of atom 70", "is": "the nearest metal to an H on metal", "neighbours": "O at 1.98, 2.02, 2.16 and 2.18 Å; H at 1.68 Å; nearest metal Ga at 2.75 Å", "from_the_defect_Å": 1.68, "in_the_perfect_film": "O at 1.89, 1.96, 2.00 and 2.08 Å; nearest metal Ga at 2.83 Å", "moved_from_there_Å": 0.25, "in_the_perfect_film_in_r²SCAN": {"C_Q_MHz": -26.3, "η": 0.6}, "C_Q_MHz": {"r²SCAN": 20.1, "LAK": 20.6, "HSE06": 20.3}, "η": {"r²SCAN": 0.32, "LAK": 0.34, "HSE06": 0.34}}], "other_atoms_within_4_Å": {"columns": "the atom (and its neighbours), its distance from the defect in Å, C_Q in MHz in the perfect film in r²SCAN, the same here in r²SCAN, LAK and HSE06, and η here in r²SCAN", "rows": ["Ga 50 (5 O and 1 H, was 5 O) 1.73 20.5 -5.7 -5.7 -6.0 0.56", "O 156 (Ga2Zn) 2.54 4.48 5.43 5.05 5.60 0.76", "O 167 (Ga4, was Ga3) 2.56 2.56 -1.68 -1.61 -1.72 0.92", "O 119 (Ga2Zn) 2.67 4.39 4.62 4.35 4.76 0.85", "O 132 (Ga3) 2.68 4.85 4.83 4.49 5.03 0.52", "O 131 (Ga3) 2.72 5.32 5.44 5.06 5.63 0.66", "Zn 66 (4 O) 2.82 17.6 -17.0 -17.3 -17.6 0.70", "O 142 (Ga2Zn) 2.84 6.20 6.08 5.71 6.26 0.45", "O 87 (Ga2Zn) 3.03 -4.89 5.04 -4.76 5.22 1.00", "Ga 56 (5 O) 3.08 -15.2 -17.7 -17.9 -18.3 0.75", "Ga 11 (4 O) 3.12 -15.5 18.0 17.9 18.6 0.97", "Ga 6 (4 O) 3.28 10.0 7.2 7.2 7.5 0.29", "Ga 59 (5 O) 3.49 12.2 -14.5 -14.6 -15.0 0.38", "O 130 (Ga2Zn) 3.59 5.23 5.29 4.89 5.48 0.62", "Ga 39 (4 O) 3.74 -9.6 9.8 9.8 10.3 0.74", "O 116 (Ga2Zn2) 3.74 -3.07 -3.07 -2.92 -3.23 0.72", "O 104 (Ga3) 3.75 5.42 5.39 5.01 5.57 0.92", "Ga 21 (4 O) 3.81 -17.7 -17.4 -17.4 -18.2 0.69", "O 98 (Ga2Zn) 3.83 5.92 5.84 5.46 6.04 0.58", "O 139 (Ga2Zn) 3.91 5.67 5.77 5.35 5.92 0.30"]}, "run_times": ["r²SCAN ground state, with core levels and field gradients, in VASP, 2 runs (174 to 175 atoms): 438 to 838 s each on 16 vCPUs (Intel Xeon).", "LAK ground state, with core levels and field gradients, in VASP (175 atoms): 689 s on 16 vCPUs (AMD EPYC).", "HSE06 ground state, with core levels and field gradients, in VASP (175 atoms): 3,937 s on 16 vCPUs (Intel Xeon)."]}